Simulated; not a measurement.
{"formula": "Sr2ZnPN", "space_group": "P2_1/m", "property": "band gap under pressure", "method": {"name": "r²SCAN, from cells of slightly less and more volume with the shape and atoms relaxed, at 0 K", "program": "dft", "known_error": "In our tests of r²SCAN on nine mostly stiff crystals without moments, the gap's dE/d ln V was on average 1.0 eV from the measured one and its dE/dP 7 meV per GPa, though a soft crystal's error per GPa can be many times that."}, "notes": ["The remaining notes are on the crystal's structure and ground state.", "The gap in r²SCAN is typically 20 to 30% too narrow, by our tests."], "caution": "Some of these results are doubtful; see the notes after them.", "values": {"gap_slope_with_pressure_meV_per_GPa": -13.5, "gap_slope_with_log_volume_eV": 0.79, "least_direct_gap_slope_with_log_volume_eV": null, "hydrostatic_bulk_modulus_GPa": 58.9}, "structure": {"cell": {"a": 6.794, "b": 3.947, "c": 8.505, "beta": 108}, "sites": [["Sr", "2e", 0.1826, 0.25, 0.3794], ["Sr", "2e", 0.2042, 0.25, 0.966], ["Zn", "2e", 0.5281, 0.25, 0.7475], ["P", "2e", 0.6753, 0.25, 0.3003], ["N", "2e", 0.824, 0.25, 0.8264]], "relaxed_in": "r²SCAN", "starting_structure": "a calculated one from the Alexandria database"}, "ground_state": {"method": "r²SCAN", "program": "dft", "energy_above_hull_meV_per_atom": 0, "band_gap_eV": 1.2, "magnetic_order": "none"}, "notes_on_the_results": {"notes": ["With 2% less and more volume (steps of 0.02 in ln V), and the shape and atoms relaxed, the pressure changes by +1.23 and −1.13 GPa, which is a bulk modulus of 58.9 GPa. Each 1% of volume changes a by 0.34%, b by 0.25% and c by 0.45%, and the angles too.", "The r²SCAN gap changes by −16 meV when squeezed and by +15 meV when stretched, so dE/d ln V is 0.79 eV and dE/dP is −13.5 meV per GPa.", "The least direct gap changes by −31 meV when squeezed and by −3 meV when stretched. Those make no single slope. The squeezed side alone gives a dE/d ln V of 1.55 eV and the stretched side −0.13, and neither counts as a result.", "A slope of under 1 eV in the volume is within the method's error, so even its sign is unsure."]}, "run_times": {"this_property": ["r²SCAN relaxation in a fixed cell, 9 runs (10 atoms, 168 k-points): from 10 s (2 steps) to 17 s (4 steps) on 16 vCPUs (AMD EPYC), summing to 2.0 min.", "r²SCAN single point with band energies, 3 runs (10 atoms, 48 k-points, bands at 56 k-points): 17 to 18 s each on 4 vCPUs (AMD EPYC), summing to 53 s.", "Together these used 35 vCPU-minutes."]}}